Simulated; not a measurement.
{"formula": "CsRb2As2", "space_group": "C2/m", "property": "relaxed structure and formation energy", "method": {"name": "r²SCAN+rVV10", "program": "dft", "known_error": "On compounds with a large volume per atom in our tests, it missed measured formation enthalpies by 0.06 eV per atom and volumes by 1.7% on average. Its competing phases and elements may have used any of our builds. Put on one zero, their energies agreed within 0.13 meV per atom in nine of ten, but about one magnetic run in fifty ended in another state."}, "notes": ["The hull is built from a list of measured and predicted phases of these elements, in the same method. Most of those were relaxed by a learned potential and then loosely by DFT, which in a few left the potential's cell as it was.", "The states at the Fermi level are averaged over about 0.1 eV.", "The formation energy is relative to bcc Cs, bcc Rb and grey As.", "Our list of phases has no other structure of this formula, so none was compared."], "caution": "Some of these results are doubtful; see the notes after them.", "structure": {"cell": {"a": 10.375, "b": 6.119, "c": 6.509, "beta": 116.38}, "sites": [["Cs", "2a", 0, 0, 0], ["Rb", "4i", 0.2561, 0, 0.7016], ["As", "4i", 0.4105, 0, 0.3033]], "relaxed_in": "r²SCAN+rVV10", "before_relaxation": {"source": "a calculated one from the Alexandria database", "space_group": "C2/c", "cell": {"a": 13.169, "b": 6.58, "c": 9.981, "beta": 104.9}, "sites": [["Cs", "4e", 0, 0.1665, 0.25], ["Rb", "8f", 0.1605, 0.3342, 0.6523], ["As", "8f", 0.1654, 0.1746, 0.9985]]}}, "values": {"formation_energy_eV_per_atom": -0.502, "energy_above_hull_meV_per_atom": 54, "cohesive_energy_eV_per_atom": 2.21, "band_gap_eV": 0.0, "states_at_fermi_level_per_eV_per_atom": 0.43, "unenhanced_sommerfeld_coefficient_mJ_per_K2_per_mol_of_atoms": 1.01, "density_g_per_cm3": 4.07, "volume_Å3_per_atom": 37.02, "magnetic_order": "antiferromagnetic", "kind_of_order_is_decided_in_this_method": true, "net_moment_μB_per_formula_unit": 0.0, "dimensions_of_bonding": 3, "is_polar": false, "nearest_neighbours_Å": {"As–As": 2.4, "Rb–As": 3.47, "Cs–As": 3.82}, "neighbours": {"Cs": "6 As (2 at 3.82 and 4 at 3.97 Å) and 6 Rb (4 at 3.89 and 2 at 3.93 Å) [CsAs₆ octahedron, angles 79 to 101°]", "Rb": "5 As (1 at 3.47, 3 at 3.51 and 1 at 3.60 Å)", "As": "1 As at 2.40 Å, 5 Rb (1 at 3.47, 3 at 3.51 and 1 at 3.60 Å) and 3 Cs (1 at 3.82 and 2 at 3.97 Å)"}, "shortest_distances_of_other_pairs_Å": {"Rb–Rb": 4.0}, "lowest_mixture_of_other_formulas": [{"formula": "CsRb4As4", "space_group": "C2/m", "share_of_atoms": 0.514, "formation_energy_eV_per_atom": -0.581, "structure_is_from": "OQMD"}, {"formula": "Cs3Rb2As4", "space_group": "Cm", "share_of_atoms": 0.257, "formation_energy_eV_per_atom": -0.604, "structure_is_by_analogy": true}, {"formula": "CsRb2As", "space_group": "Fm-3m", "share_of_atoms": 0.229, "formation_energy_eV_per_atom": -0.444, "structure_is_from": "our own calculations"}], "energy_above_that_mixture_meV_per_atom": 54}, "notes_on_the_results": {"notes": ["DFT reaches this structure both by itself and after a learned potential has taken the relaxation's first steps. No distortion of lower symmetry was looked for, except any that an order of spins or orbitals brings, so the crystal may be unstable against one.", "The crystal's relaxation began in space group C2/c with 10 atoms in the primitive cell, and ended within 0.03 Å of the higher symmetry of space group C2/m.", "DFT often gives a metal weak moments that the real one lacks, so this one's may not be real."]}, "run_times": {"relaxation_and_ground_state": ["The learned potential PET-MAD, first guess at the structure, which DFT may not use (10 atoms): 15 s on 4 vCPUs (AMD EPYC).", "r²SCAN+rVV10 single point, 3 runs (10 atoms): from 11 s (98 k-points, light settings) to 39 s (30 k-points, spin-polarised) on 4 vCPUs (Intel Xeon), summing to 69 s.", "r²SCAN+rVV10 single point, 22 runs (spin-polarised): from 6 s (10 atoms, 96 k-points, light settings) to 46 s (20 atoms, 54 k-points, light settings) on 16 vCPUs, summing to 10 min.", "r²SCAN+rVV10 relaxation, 12 runs: from 8 s (10 atoms, 98 k-points, spin-polarised, 2 steps) to 2.9 min (10 atoms, 98 k-points, spin-polarised, 15 steps) on 16 vCPUs, summing to 11 min.", "r²SCAN+rVV10 single point with band energies (10 atoms, 224 k-points, bands at 192 k-points, spin-polarised): 84 s on 16 vCPUs (Intel Xeon).", "Together these used 6.1 vCPU-hours."]}}